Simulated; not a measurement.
{"formula": "LaZn2Al2", "space_group": "I4/mmm", "property": "Bader charges", "method": {"name": "r²SCAN, with Bader's analysis of the density", "program": "our DFT code", "known_error": "In our tests on over 100 crystals, our DFT code's and VASP's mean charges of an element differed by 0.01 e in the median, and by about 0.3 e at most, in perchlorates, where our DFT code's match a calculation with all the electrons."}, "notes": ["A Bader charge is not an oxidation state: in a salt it's usually smaller, and in an alloy it also counts how the atoms share the space.", "Our own script averages the atoms' charges, and gives any maximum of the density on a bond between two like atoms of a non-metal or metalloid to those atoms.", "Electrons between the atoms, as in an electride, count as an atom's unless the density has a maximum there."], "structure": {"cell": {"a": 4.244, "c": 10.961}, "sites": [["La", "2a", 0, 0, 0], ["Zn", "4e", 0, 0, 0.3866], ["Al", "4d", 0, 0.5, 0.25]], "relaxed_in": "r²SCAN", "starting_structure": "a measured one from the Crystallography Open Database"}, "values": {"mean_charges_e": {"La": 1.42, "Zn": -1.29, "Al": 0.58}, "mean_basin_volumes_Å3": {"La": 23.0, "Zn": 22.5, "Al": 15.3}}, "ground_state": {"method": "r²SCAN", "program": "our DFT code", "energy_above_hull_meV_per_atom": 0, "magnetic_order": "none"}, "run_times": {"this_property": ["Our DFT code, r²SCAN single point with Bader charges (5 atoms, 864 k-points): 12 s on 4 vCPUs (Intel Xeon)."]}}